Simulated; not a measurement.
{"formula": "PdGeAs4", "space_group": "P2_1/c", "property": "Bader charges", "method": {"name": "r²SCAN, with Bader's analysis of the density", "program": "our DFT code", "known_error": "In our tests on over 100 crystals, our DFT code's and VASP's mean charges of an element differed by 0.01 e in the median, and by about 0.3 e at most, in perchlorates, where our DFT code's match a calculation with all the electrons."}, "notes": ["Sites are numbered by element in the order of the structure's list, and are given only where an element's atoms differ by 0.05 e or more.", "A Bader charge is not an oxidation state: in a salt it's usually smaller, and in an alloy it also counts how the atoms share the space.", "Our own script averages the atoms' charges, and gives any maximum of the density on a bond between two like atoms of a non-metal or metalloid to those atoms.", "Electrons between the atoms, as in an electride, count as an atom's unless the density has a maximum there."], "structure": {"cell": {"a": 6.147, "b": 6.146, "c": 6.156, "beta": 90.51}, "sites": [["Pd", "2a", 0, 0, 0], ["Ge", "2d", 0.5, 0, 0.5], ["As", "4e", 0.1039, 0.1189, 0.3826], ["As", "4e", 0.3782, 0.6077, 0.3919]], "relaxed_in": "r²SCAN", "starting_structure": "a calculated one from the Alexandria database"}, "values": {"mean_charges_e": {"Pd": -0.09, "Ge": 0.52, "As": -0.11}, "charges_of_unlike_sites_e": {"As1": -0.06, "As2": -0.15}, "mean_basin_volumes_Å3": {"Pd": 17.3, "Ge": 16.1, "As": 20.7}}, "ground_state": {"method": "r²SCAN", "program": "our DFT code", "energy_above_hull_meV_per_atom": 81, "magnetic_order": "none"}, "run_times": {"this_property": ["Our DFT code, r²SCAN single point with Bader charges (12 atoms, 360 k-points): 11 s on 16 vCPUs (AMD EPYC)."]}}